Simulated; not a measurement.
{"formula": "SrAlRuO6", "space_group": "P312", "property": "magnetic ordering temperature, exchange couplings and magnons", "method": {"name": "r²SCAN fit to collinear orders' energies, with a classical Monte Carlo", "program": "The DFT code and UppASD 6.0.2", "known_error": "On insulators in our tests, it came within a quarter of the measured ordering temperature for 8 of 17, and was mostly too high."}, "notes": ["The couplings are from the energies of collinear orders, with the relaxed crystal held. 16 runs were made, in cells of up to 36 atoms. The k-meshes have 36 to 108 points.", "The magnons are from linear spin-wave theory without anisotropy.", "The Curie–Weiss temperature is much rougher than an ordering temperature, and can have the wrong sign where couplings compete.", "A coupling's neighbours are the number of such pairs that an atom of its first site has, on average.", "With the same couplings, quantum spins S would have mean-field and Curie–Weiss temperatures (S + 1)/S times as large as these classical ones.", "The remaining notes are on the crystal's structure and ground state.", "r²SCAN can choose the wrong magnetic order, or give one to a crystal that really has none."], "caution": "Some of these results are doubtful; see the notes after them.", "structure": {"cell": {"a": 5.021, "c": 5.351}, "sites": [["Sr", "1a", 0, 0, 0], ["Al", "1d", "1/3", "2/3", 0.5], ["Ru", "1f", "2/3", "1/3", 0.5], ["O", "6l", -0.001, 0.3904, 0.6988]], "relaxed_in": "r²SCAN", "starting_structure": "a calculated one from the Alexandria database"}, "values": {"neel_temperature_K": 33, "mean_field_temperature_K": 46, "curie_weiss_temperature_K": 4.2, "model_keeps_the_order": true, "magnon_bandwidth_meV": 30, "fastest_magnon_speed_km_per_s": 8.8, "slowest_magnon_speed_km_per_s": 6.0, "mean_spins_with_what_they_induce_μB": {"Ru": 1.0}, "chief_couplings": [{"pair": "Ru–Ru", "distance_Å": 5.02, "neighbours": 6, "spins": "parallel", "J_meV": 1.09}, {"pair": "Ru–Ru", "distance_Å": 5.35, "neighbours": 2, "spins": "opposed", "J_meV": -3.2}, {"pair": "Ru–Ru", "distance_Å": 7.34, "neighbours": 6, "spins": "opposed", "J_meV": 0.16}]}, "ground_state": {"method": "r²SCAN", "program": "dft", "energy_above_hull_meV_per_atom": 114, "magnetic_order": "antiferromagnetic"}, "notes_on_the_results": {"notes": ["They are fitted to E = −Σ J e·e over pairs of unit vectors, so a positive J favours parallel spins. There are 5 couplings, out to 8.7 Å, which take in those of longer bonds. Of the couplings, 2 are too small to tell from none, and taken as none. The fit misses the energies by 0.17 meV per spin, where those energies span 10 meV per spin. So large a misfit could hide weak couplings that matter, so the results are rough.", "All of one atom's couplings add up to: Ru +12.0 meV. In such a sum each counts as positive where it favours this order. In the model, parallel spins lie 5.4 meV per spin above this order, with the structure held.", "In the model this order is stable against every small turn, so no spiral, canting or other order lies lower.", "The remaining notes are on the crystal's structure and ground state.", "Without a U, the gap in r²SCAN of a compound with moments on an open d shell can be several times too narrow.", "The ground state leaves out spin–orbit coupling, which is strong on Ru, and can change or remove the moments, and with them the order and any gap."]}, "run_times": {"this_property": ["r²SCAN single point, 2 runs (18 atoms, 108 k-points, spin-polarised): 14 to 17 s each on 4 vCPUs (AMD EPYC).", "r²SCAN single point, 14 runs (spin-polarised): from 11 s (18 atoms, 90 k-points) to 28 s (36 atoms, 54 k-points) on 16 vCPUs, summing to 4.4 min.", "UppASD, classical Heisenberg Monte Carlo temperature scan with the model's ground state and spin waves (2 spins and 14 couplings per cell, supercells of some thousands of spins): 19 s on 16 vCPUs (AMD EPYC).", "Together these used 78 vCPU-minutes."]}}